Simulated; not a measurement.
{"formula": "InAlSe2", "space_group": "C2/c", "property": "band gap under pressure", "method": {"name": "r²SCAN+rVV10, from cells of slightly less and more volume with the shape and atoms relaxed, at 0 K", "program": "dft", "known_error": "In our tests of r²SCAN on nine mostly stiff crystals without moments, the gap's dE/d ln V was on average 1.0 eV from the measured one and its dE/dP 7 meV per GPa, though a soft crystal's error per GPa can be many times that."}, "caution": "The crystal's structure or ground state is in some doubt; see the notes after the results.", "structure": {"cell": {"a": 10.271, "b": 8.304, "c": 6.141, "beta": 126.98}, "sites": [["In", "4e", 0, 0.0572, 0.25], ["Al", "4e", 0, 0.5076, 0.25], ["Se", "8f", 0.1588, 0.3426, 0.6525]], "relaxed_in": "r²SCAN+rVV10", "starting_structure": "a calculated one from the Alexandria database"}, "values": {"gap_slope_with_pressure_meV_per_GPa": -226, "gap_slope_with_log_volume_eV": 4.97, "least_direct_gap_slope_with_log_volume_eV": 7.05, "hydrostatic_bulk_modulus_GPa": 22.0}, "ground_state": {"method": "r²SCAN+rVV10", "program": "dft", "energy_above_hull_meV_per_atom": 43, "band_gap_eV": 0.35, "magnetic_order": "none"}, "notes_on_the_results": {"notes": ["With 1% less and more volume (steps of 0.01 in ln V), and the shape and atoms relaxed, the pressure changes by +0.23 and −0.21 GPa, which is a bulk modulus of 22.0 GPa. Each 1% of volume changes a by 0.23%, b by 0.52% and c by 0.06%, and the angles too.", "The r²SCAN+rVV10 gap changes by −49 meV when squeezed and by +50 meV when stretched, so dE/d ln V is 4.97 eV and dE/dP is −225.6 meV per GPa.", "The least direct gap changes by −70 meV when squeezed and by +70 meV when stretched, so its dE/d ln V is 7.05 eV and its dE/dP is −320.2 meV per GPa.", "The remaining notes are on the crystal's structure and ground state.", "The crystal lies 43 meV per atom above another structure of this formula, one from OQMD in space group I4/mcm.", "In r²SCAN+rVV10, a gap as narrow as this crystal's is often half the real one, or less."]}, "run_times": {"this_property": ["r²SCAN+rVV10 relaxation in a fixed cell, 7 runs (8 atoms, 192 k-points): from 7 s (1 step) to 16 s (4 steps) on 16 vCPUs (AMD EPYC), summing to 84 s.", "r²SCAN+rVV10 single point with band energies, 3 runs (8 atoms, 108 k-points, bands at 61 k-points): 6 to 10 s each on 16 vCPUs (AMD EPYC), summing to 24 s.", "Together these used 29 vCPU-minutes."]}}